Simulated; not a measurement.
{"formula": "ScFeOs", "space_group": "Imma", "property": "electric field gradients and quadrupole couplings", "method": {"name": "r²SCAN", "program": "dft", "known_error": "These runs use the DFT code's usual PAW data, as the ground state did."}, "notes": ["The gradients are for atoms at rest. Vzz is the tensor's principal value of largest size. A coupling is the size of eQVzz/h, for the isotope's tabulated quadrupole moment Q (Stone, IAEA, INDC(NDS)-0833, 2021).", "Spin–orbit coupling is left out, which can move the gradients at and beside Os. In our tests it moved some heavy elements' by next to nothing, and Bi's in Bi₂Se₃ by over half.", "We haven't compared a gradient at Os with measurement, so the known error doesn't cover it.", "The gradients are those of the magnetic state, whose order, uneven filling of the orbitals or slight distortion can give a site a gradient or an asymmetry that the structure's symmetry forbids. Where it makes a site's atoms differ, the largest is given. An NQR line leaves out the hyperfine field of that order, which would split it.", "The remaining notes are on the crystal's structure and ground state.", "r²SCAN can give a metal moments that are too large, or that the real one lacks, and can choose the wrong order."], "caution": "Some of these results are doubtful; see the notes after them.", "values": {"sites": {"Sc": {"Vzz_1e21_V_per_m2": -0.63, "asymmetry": 0.29, "isotope": "45Sc", "quadrupole_coupling_size_MHz": 3.35, "highest_NQR_line_MHz": 0.711}, "Fe": {"Vzz_1e21_V_per_m2": -5.9, "asymmetry": 0.06}, "Os": {"Vzz_1e21_V_per_m2": -18.3, "asymmetry": 0.32, "Vzz_axis": "at 33° to its shortest bond (to Os)", "isotope": "189Os", "quadrupole_coupling_size_MHz": 380, "highest_NQR_line_MHz": 193}}}, "structure": {"cell": {"a": 5.046, "b": 5.122, "c": 7.284}, "sites": [["Sc", "4e", 0, 0.25, 0.6272], ["Fe", "4c", 0.25, 0.25, 0.25], ["Os", "4a", 0, 0, 0]], "relaxed_in": "r²SCAN", "starting_structure": "a calculated one from the Alexandria database"}, "ground_state": {"method": "r²SCAN", "program": "dft", "energy_above_hull_meV_per_atom": 0, "magnetic_order": "ferromagnetic"}, "notes_on_the_results": {"notes": ["By Löwdin's projections in the DFT code, Os's d orbitals hold 7.13 electrons, and dxy + dx²−y² − (dxz + dyz)/2 − dz² is +0.19, with z along the axis of Vzz. These counts move charge from anions to cations, so they compare only between sites with like neighbours, and to about 0.03 electron. A positive imbalance makes Vzz more positive, but uneven p orbitals, which aren't counted, often outweigh it.", "At Sc and Fe, a coarser mesh of k-points may change the gradient by up to a quarter, or by 0.04 × 10²¹ V/m² where it is small."]}, "run_times": {"this_property": ["r²SCAN single point with electric field gradients (6 atoms, 16×16×16 k-mesh, spin-polarised): 59 s on 16 vCPUs (Intel Xeon).", "r²SCAN single point with electric field gradients on a coarser k-mesh as a check (6 atoms, 1,944 k-points, spin-polarised): 3.6 min on 4 vCPUs (Intel Xeon).", "r²SCAN single point (6 atoms, 10×10×10 k-mesh, spin-polarised): 53 s on 4 vCPUs (Intel Xeon).", "Together these used 34 vCPU-minutes."]}}